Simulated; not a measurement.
{"formula": "Mg17IrZn11", "space_group": "Cm", "property": "relaxed structure and formation energy", "method": {"name": "r²SCAN", "program": "dft", "known_error": "On alloys and other crystals with few anions or none in our tests, it missed measured formation enthalpies by 0.05 eV per atom and volumes by 1.5% on average. Its competing phases and elements may have used any of our builds. Put on one zero, their energies agreed within 0.13 meV per atom in nine of ten, but about one magnetic run in fifty ended in another state."}, "notes": ["The values with spin–orbit coupling rest on a further run, with no atom moved. All the others leave it out.", "The hull is built from a list of measured and predicted phases of these elements, in the same method. Most of those were relaxed by a learned potential and then loosely by DFT, which in a few left the potential's cell as it was.", "In our tests the cohesive energies of 22 transition metals missed by 0.4 eV per atom on average, and a compound carries its elements' errors in proportion.", "The states at the Fermi level are averaged over about 0.1 eV.", "A label such as Mg1 counts that element's sites, in the structure's order.", "The formation energy is relative to hcp Mg, fcc Ir and hcp Zn.", "Our list of phases has no other structure of this formula, so none was compared."], "values": {"formation_energy_eV_per_atom": -0.118, "energy_above_hull_meV_per_atom": 33, "cohesive_energy_eV_per_atom": 1.93, "band_gap_eV": 0.0, "states_at_fermi_level_per_eV_per_atom": 0.28, "unenhanced_sommerfeld_coefficient_mJ_per_K2_per_mol_of_atoms": 0.66, "density_g_per_cm3": 4.23, "volume_Å3_per_atom": 17.94, "magnetic_order": "none", "formation_energy_with_spin_orbit_eV_per_atom": -0.117, "band_gap_with_spin_orbit_eV": 0.0, "states_at_fermi_level_with_spin_orbit_per_eV_per_atom": 0.28, "dimensions_of_bonding": 3, "is_polar": true, "nearest_neighbours_Å": {"Ir–Zn": 2.54, "Zn–Zn": 2.58, "Mg–Ir": 2.75, "Mg–Zn": 2.76, "Mg–Mg": 2.88}, "neighbours": {"Mg1": "4 Mg (2 at 2.93, 1 at 3.04 and 1 at 3.09 Å), 1 Ir at 2.94 Å and 11 Zn at 2.97 to 3.14 Å", "Mg2": "7 Mg at 2.94 to 3.46 Å and 9 Zn at 2.98 to 3.39 Å", "Mg3": "6 Zn (2 at 2.93, 2 at 2.95 and 2 at 2.98 Å) and 7 Mg at 2.94 to 3.45 Å", "Mg4": "1 Ir at 2.75 Å, 4 Zn (2 at 2.91 and 2 at 3.13 Å) and 8 Mg at 2.93 to 3.30 Å", "Mg5 and Mg6": "5 Zn at 2.82 to 3.10 Å and 8 Mg (7 at 2.98 to 3.08 and 1 at 3.45 to 3.46 Å)", "Mg7": "4 Zn at 2.83 to 2.96 Å, 7 Mg at 2.88 to 3.11 Å and 1 Ir at 2.95 Å", "Mg8": "5 Zn at 2.76 to 3.04 Å and 8 Mg at 2.97 to 3.40 Å", "Mg9": "1 Ir at 2.84 Å, 7 Mg at 2.88 to 3.59 Å and 8 Zn (5 at 2.89 to 3.00 and 3 at 3.44 to 3.53 Å)", "Mg10": "5 Zn at 2.79 to 2.98 Å and 7 Mg at 2.94 to 3.11 Å", "Mg11": "4 Zn (2 at 2.76 to 2.81 and 2 at 3.21 to 3.23 Å), 1 Ir at 2.76 Å and 8 Mg at 2.93 to 3.25 Å", "Ir": "3 Zn (1 at 2.54 and 2 at 2.64 Å) and 8 Mg at 2.75 to 2.95 Å", "Zn1": "1 Ir at 2.54 Å, 2 Zn at 2.65 Å and 9 Mg at 2.82 to 3.39 Å [distorted icosahedron]", "Zn2, Zn3, Zn4 and Zn5": "3 Zn at 2.58 to 2.66 Å and 9 Mg at 2.76 to 3.53 Å", "Zn6": "2 Zn at 2.59 and 2.63 Å, 1 Ir at 2.64 Å and 8 Mg at 2.76 to 3.04 Å"}, "lowest_mixture_of_other_formulas": [{"formula": "MgZn2", "space_group": "P6_3/mmc", "share_of_atoms": 0.569, "formation_energy_eV_per_atom": -0.165, "structure_is_from": "the Materials Project"}, {"formula": "Mg29Ir4", "space_group": "F-43m", "share_of_atoms": 0.284, "formation_energy_eV_per_atom": -0.203, "structure_is_from": "the Materials Project"}, {"formula": "Mg", "share_of_atoms": 0.147}], "energy_above_that_mixture_meV_per_atom": 33}, "structure": {"cell": {"a": 10.13, "b": 14.281, "c": 8.76, "beta": 124.81}, "sites": [["Mg", "2a", 0, 0, 0], ["Mg", "2a", 0.0167, 0, 0.6587], ["Mg", "2a", 0.3423, 0, 0.3487], ["Mg", "2a", 0.338, 0, 0.7231], ["Mg", "2a", 0.6117, 0, 0.3026], ["Mg", "4b", 0.0183, 0.3001, 0.3186], ["Mg", "4b", 0.0549, 0.3642, 0.0092], ["Mg", "4b", 0.214, 0.1994, 0.6907], ["Mg", "4b", 0.333, 0.3332, 0.0026], ["Mg", "4b", 0.3499, 0.3374, 0.4173], ["Mg", "4b", 0.4717, 0.1515, 0.6252], ["Ir", "2a", 0.6533, 0, 0.8381], ["Zn", "2a", 0.8236, 0, 0.191], ["Zn", "4b", 0.0096, 0.1842, 0.8235], ["Zn", "4b", 0.099, 0.0928, 0.3764], ["Zn", "4b", 0.1858, 0.1825, 0.1919], ["Zn", "4b", 0.283, 0.0903, 1.0086], ["Zn", "4b", 0.2418, 0.408, 0.6487]], "relaxed_in": "r²SCAN", "before_relaxation": {"source": "a calculated one from the Alexandria database", "space_group": "Cm", "cell": {"a": 10.178, "b": 14.093, "c": 8.794, "beta": 120.59}, "sites": [["Mg", "2a", 0, 0, 0], ["Mg", "2a", 0.0144, 0, 0.6398], ["Mg", "2a", 0.3179, 0, 0.3041], ["Mg", "2a", 0.3356, 0, 0.7189], ["Mg", "2a", 0.6354, 0, 0.3476], ["Mg", "4b", 0.0101, 0.3051, 0.3079], ["Mg", "4b", 0.0569, 0.3769, 0.0129], ["Mg", "4b", 0.2211, 0.2037, 0.6723], ["Mg", "4b", 0.3289, 0.3245, 0.0008], ["Mg", "4b", 0.3496, 0.3271, 0.425], ["Mg", "4b", 0.4967, 0.1357, 0.6302], ["Ir", "2a", 0.6781, 0, 0.8679], ["Zn", "2a", 0.8337, 0, 0.2064], ["Zn", "4b", 0.017, 0.1933, 0.816], ["Zn", "4b", 0.0975, 0.0946, 0.3693], ["Zn", "4b", 0.1749, 0.1887, 0.1699], ["Zn", "4b", 0.2712, 0.0938, 0.9835], ["Zn", "4b", 0.2727, 0.4066, 0.6736]]}}, "notes_on_the_results": {"notes": ["DFT reaches this structure both by itself and after a learned potential has taken the relaxation's first steps. No distortion of lower symmetry was looked for, except any that an order of spins or orbitals brings, so the crystal may be unstable against one.", "No lower state came from starting with parallel spins."]}, "run_times": {"relaxation_and_ground_state": ["The learned potential PET-MAD, first guess at the structure, which DFT may not use (29 atoms): 16 s on 4 vCPUs (Intel Xeon).", "r²SCAN single point, 6 runs (29 atoms): from 11 s (3×3×3 k-mesh, spin-polarised) to 50 s (4×4×4 k-mesh, spin-polarised, light settings) on 16 vCPUs, summing to 2.8 min.", "r²SCAN relaxation, 5 runs (29 atoms): from 16 s (3×3×3 k-mesh, 4 steps) to 2.2 min (192 k-points, 4 steps) on 16 vCPUs (Intel Xeon), summing to 5.0 min.", "r²SCAN single point with band energies (29 atoms, 96 k-points, bands at 145 k-points): 70 s on 16 vCPUs (Intel Xeon).", "r²SCAN single point with density of states (29 atoms, 32 k-points, 256-point k-mesh for the density of states): 29 s on 16 vCPUs (Intel Xeon).", "r²SCAN+SOC single point with density of states (29 atoms, 32 k-points, 256-point k-mesh for the density of states): 3.8 min on 16 vCPUs (Intel Xeon).", "Together these used 3.5 vCPU-hours."]}}